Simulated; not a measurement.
{"formula": "Sr2Pd3Zn4Al", "space_group": "P-4m2", "property": "relaxed structure and formation energy", "method": {"name": "r²SCAN", "program": "dft", "known_error": "On alloys and other crystals with few anions or none in our tests, it missed measured formation enthalpies by 0.05 eV per atom and volumes by 1.5% on average. Its competing phases and elements may have used any of our builds. Put on one zero, their energies agreed within 0.13 meV per atom in nine of ten, but about one magnetic run in fifty ended in another state."}, "notes": ["A learned potential took the relaxation's first steps, and DFT finished it. No distortion of lower symmetry was looked for, except any that an order of spins or orbitals brings, so the crystal may be unstable against one.", "The hull is built from a list of measured and predicted phases of these elements, in the same method. Most of those were relaxed by a learned potential and then loosely by DFT, which in a few left the potential's cell as it was.", "In our tests the cohesive energies of 22 transition metals missed by 0.4 eV per atom on average, and a compound carries its elements' errors in proportion.", "The states at the Fermi level are averaged over about 0.1 eV.", "A label such as Pd1 counts that element's sites, in the structure's order.", "Our list of phases has no other structure of this formula, so none was compared."], "structure": {"cell": {"a": 4.23, "c": 11.087}, "sites": [["Sr", "2g", 0, 0.5, 0.2552], ["Pd", "1a", 0, 0, 0], ["Pd", "2g", 0, 0.5, 0.6302], ["Zn", "1c", 0.5, 0.5, 0.5], ["Zn", "1d", 0, 0, 0.5], ["Zn", "2g", 0, 0.5, 0.8635], ["Al", "1b", 0.5, 0.5, 0]], "relaxed_in": "r²SCAN", "before_relaxation": {"source": "a calculated one from the Alexandria database", "space_group": "P-4m2", "cell": {"a": 4.293, "c": 11.09}, "sites": [["Sr", "2g", 0, 0.5, 0.2525], ["Pd", "1a", 0, 0, 0], ["Pd", "2g", 0, 0.5, 0.6312], ["Zn", "1c", 0.5, 0.5, 0.5], ["Zn", "1d", 0, 0, 0.5], ["Zn", "2g", 0, 0.5, 0.8657], ["Al", "1b", 0.5, 0.5, 0]]}}, "values": {"formation_energy_eV_per_atom": -0.503, "energy_above_hull_meV_per_atom": 75, "cohesive_energy_eV_per_atom": 3.04, "band_gap_eV": 0.0, "states_at_fermi_level_per_eV_per_atom": 0.41, "unenhanced_sommerfeld_coefficient_mJ_per_K2_per_mol_of_atoms": 0.97, "density_g_per_cm3": 6.56, "volume_Å3_per_atom": 19.84, "magnetic_order": "none", "dimensions_of_bonding": 3, "is_polar": false, "nearest_neighbours_Å": {"Pd–Zn": 2.56, "Zn–Al": 2.6, "Sr–Pd": 3.25}, "neighbours": {"Sr": "6 Pd (4 at 3.25 and 2 at 3.53 Å), 8 Zn (4 at 3.27 and 4 at 3.44 Å) and 2 Al at 3.53 Å", "Pd1": "4 Zn at 2.60 Å, 4 Al at 2.99 Å and 4 Sr at 3.53 Å [distorted cuboctahedron]", "Pd2": "5 Zn (4 at 2.56 and 1 at 2.59 Å) and 4 Sr at 3.25 Å", "Zn1 and Zn2": "4 Pd at 2.56 Å, 4 Zn at 2.99 Å and 4 Sr at 3.44 Å [distorted cuboctahedron]", "Zn3": "3 Pd (1 at 2.59 and 2 at 2.60 Å), 2 Al at 2.60 Å and 4 Sr at 3.27 Å", "Al": "4 Zn at 2.60 Å, 4 Pd at 2.99 Å and 4 Sr at 3.53 Å [distorted cuboctahedron]"}, "lowest_mixture_of_other_formulas": [{"formula": "SrPdZn", "space_group": "P6_3/mmc", "share_of_atoms": 0.4, "formation_energy_eV_per_atom": -0.573, "structure_is_from": "Alexandria"}, {"formula": "PdAl", "space_group": "P2_13", "share_of_atoms": 0.2, "formation_energy_eV_per_atom": -0.926, "structure_is_from": "the Materials Project"}, {"formula": "SrZn5", "space_group": "Pnma", "share_of_atoms": 0.2, "formation_energy_eV_per_atom": -0.26, "structure_is_from": "the Materials Project"}, {"formula": "SrPd2Zn3", "space_group": "P6/mmm", "share_of_atoms": 0.2, "formation_energy_eV_per_atom": -0.558, "structure_is_from": "OQMD"}], "energy_above_that_mixture_meV_per_atom": 75}, "notes_on_the_results": {"notes": ["The formation energy is relative to fcc Sr (ferromagnetic in r²SCAN, unlike the real metal; the moments lower that metal by about 8 meV per Sr atom), fcc Pd (ferromagnetic in r²SCAN, unlike the real metal; the moments lower that metal by about 10 meV per Pd atom), hcp Zn and fcc Al.", "No lower state came from starting with parallel spins."]}, "run_times": {"relaxation_and_ground_state": ["The learned potential PET-MAD, first guess at the structure, which DFT may not use (10 atoms): 12 s on 4 vCPUs (Intel Xeon).", "r²SCAN single point, 5 runs (10 atoms): from 21 s (196 k-points, light settings) to 46 s (432 k-points) on 4 vCPUs (Intel Xeon), summing to 2.5 min.", "r²SCAN relaxation (10 atoms, 196 k-points, 6 steps): 23 s on 16 vCPUs (Intel Xeon).", "r²SCAN single point with band energies (10 atoms, 256 k-points, bands at 121 k-points): 26 s on 16 vCPUs (Intel Xeon).", "Together these used 24 vCPU-minutes."]}}